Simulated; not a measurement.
{"formula": "SrCe2S4", "space_group": "I-42d", "property": "effective masses", "method": {"name": "r²SCAN without spin–orbit coupling or phonons, as the bare bands' conductivity masses, averaged over each edge's carriers at 300 K", "program": "The DFT code and BoltzTraP2 26.3.1"}, "notes": ["A carrier's mass is the harmonic mean over directions.", "The distance to the next band is the least at one k-point, among the states within 0.1 eV of the edge.", "The masses are averaged over magnetic domains.", "The moments are held in their order, which a real crystal may have lost at 300 K. Another order, even of nearly the same energy, can halve or double a heavy mass.", "Values are capped at 50 mₑ. A heavier mass is only rough, and the interpolation's noise can make it far too light.", "The remaining notes are on the crystal's structure and ground state.", "r²SCAN leaves the 4f electron of trivalent Ce at the Fermi level, which can make an insulator a metal. A partly filled 4f shell has several states in r²SCAN, and a calculation can end in one that is up to 0.1 eV per atom above the lowest.", "r²SCAN can choose the wrong magnetic order, or give one to a crystal that really has none."], "caution": "Some of these results are doubtful; see the notes after them.", "values": {"electron_mass_mₑ": "over 50", "electron_masses_by_direction_mₑ": {"in the ab plane": "over 50", "along c": "over 50"}, "electron_density_of_states_mass_mₑ": 31, "effective_density_of_conduction_states_at_300_K_per_cm3": 4.2e+21, "distance_to_the_next_conduction_band_of_its_spin_eV": 0.0, "hole_mass_mₑ": "over 50", "hole_density_of_states_mass_mₑ": 29, "effective_density_of_valence_states_at_300_K_per_cm3": 4e+21, "distance_to_the_next_valence_band_of_its_spin_eV": 0.0}, "structure": {"cell": {"a": 8.765, "c": 8.717}, "sites": [["Sr", "4a", 0, 0, 0], ["Ce", "8d", 0.3727, 0.25, 0.125], ["S", "16e", 0.0739, 0.1746, 0.3092]], "relaxed_in": "r²SCAN", "starting_structure": "a calculated one from the Materials Project"}, "ground_state": {"method": "r²SCAN", "program": "dft", "energy_above_hull_meV_per_atom": 0, "magnetic_order": "antiferromagnetic", "kind_of_order_is_decided_in_this_method": false}, "notes_on_the_results": {"notes": ["Electrons: 210 mₑ in the ab plane and 120 along c, with a harmonic mean of 170. Their density-of-states mass, with all bands and valleys, is 30.6 mₑ. At the edge's own wavevector, the next band of its spin lies 0.03 eV higher. Among the states within 0.1 eV of the edge, that vertical distance falls to zero.", "Holes: 260 mₑ in all directions. Their density-of-states mass, with all bands and valleys, is 29.2 mₑ. At the edge's own wavevector, the next band of its spin lies 0.01 eV lower. Among the states within 0.1 eV of the edge, that vertical distance falls to zero.", "The gap of these bands, 0.95 eV, is well under HSE06's, 3.13, so their edges may be other states than the real ones, or have other shapes.", "The conduction band may be cerium's 4f, which r²SCAN misplaces.", "The magnetic cell is twice as large as the crystal's primitive cell. That folds the bands, so the next band can be the same one, brought from another wavevector.", "The interpolation failed our checks on a uniform k-mesh of 96 points, so these masses are from one of 240, with any finer points near the band edges.", "A check of the slopes at some points suggests that the interpolation makes the electrons about 11% too heavy.", "The remaining notes are on the crystal's structure and ground state.", "The magnetic order is undecided, since the states that were compared may fill their orbitals differently.", "Beside the open 4f shell of trivalent Ce, the gap in r²SCAN usually opens at the 4f levels, and one of this size was typically a third of HSE06's in our tests."], "on_the_method": {"known_error": "We have no test on magnets or on bands as narrow as its electrons' and holes', whose masses depend strongly on the functional, and whose real carriers often hop as small polarons."}}, "run_times": {"this_property": ["r²SCAN single point with band energies, 8 runs (28 atoms, 96 k-points, spin-polarised): from 16 min (bands at 45 k-points) to 57 min (bands at 320 k-points) on 16 vCPUs (Intel Xeon), summing to 4.1 h.", "BoltzTraP2, band interpolation and Boltzmann transport, 2 runs (28 atoms, 38 bands): 5 s (35 irreducible k-points) and 6 s (121 irreducible k-points) on 4 vCPUs.", "Together these used 66 vCPU-hours."]}}